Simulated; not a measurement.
{"formula": "InGa2AlO6", "space_group": "C2/c", "property": "infrared spectrum", "method": {"name": "r²SCAN, from the harmonic vibrations at Γ and the Born charges", "program": "dft", "known_error": "In our tests of r²SCAN on 200 measured infrared and Raman lines of 41 crystals, half of the frequencies were within 1.6% and nine in ten within 7%, soft ones worst, but no intensity was compared with a measurement."}, "notes": ["By symmetry, the optical modes are 14Ag + 16Bg, seen in Raman spectra alone; and 13Au + 14Bu, seen in infrared spectra alone.", "Only a few kinds of bond are examined in naming a mode's motion, so it may also stretch others.", "The lines are at their harmonic, transverse frequencies. Stability away from Γ wasn't calculated. Intensities are areas, averaged over directions and for a mole of the formula as it's written. A relative one has the largest as 100, and is null where symmetry forbids the line. Brackets give the direction of the field that is absorbed. Only the main shares of the kinetic energy are given.", "The remaining notes are on the crystal's structure and ground state.", "The gap in r²SCAN is typically 20 to 30% too narrow, by our tests."], "caution": "Some of these results are doubtful; see the notes after them.", "values": {"infrared_active_lines": 27, "strongest_line_cm-1": 601, "its_intensity_km_per_mol": 1193, "total_intensity_km_per_mol": 6723, "highest_polar_longitudinal_frequency_cm-1": 817, "lines": [{"frequency_cm-1": 81, "symmetry": "Bg", "relative_intensity": null, "raman_active": true, "kinetic_energy": "In 73%, Ga 18%"}, {"frequency_cm-1": 123, "symmetry": "Bu (⊥ b)", "relative_intensity": 8, "raman_active": false, "kinetic_energy": "In 38%, O 29%, Ga 24%"}, {"frequency_cm-1": 136, "symmetry": "Bg", "relative_intensity": null, "raman_active": true, "kinetic_energy": "Ga 64%, O 17%"}, {"frequency_cm-1": 138, "symmetry": "Ag", "relative_intensity": null, "raman_active": true, "kinetic_energy": "Ga 72%"}, {"frequency_cm-1": 149, "symmetry": "Bu (⊥ b)", "relative_intensity": 0, "raman_active": false, "kinetic_energy": "In 50%, Ga 40%"}, {"frequency_cm-1": 152, "symmetry": "Ag", "relative_intensity": null, "raman_active": true, "kinetic_energy": "Ga 42%, In 41%, O 18%"}, {"frequency_cm-1": 172, "symmetry": "Au (∥ b)", "relative_intensity": 0, "raman_active": false, "kinetic_energy": "Ga 58%, In 31%"}, {"frequency_cm-1": 177, "symmetry": "Bg", "relative_intensity": null, "raman_active": true, "kinetic_energy": "Ga 42%, In 39%, O 16%"}, {"frequency_cm-1": 189, "symmetry": "Ag", "relative_intensity": null, "raman_active": true, "kinetic_energy": "Ga 72%"}, {"frequency_cm-1": 202, "symmetry": "Bg", "relative_intensity": null, "raman_active": true, "kinetic_energy": "Ga 31%, O 29%, Al 22%"}, {"frequency_cm-1": 210, "symmetry": "Bu (⊥ b)", "relative_intensity": 5, "raman_active": false, "kinetic_energy": "Ga 44%, O 37%, In 18%"}, {"frequency_cm-1": 218, "symmetry": "Bg", "relative_intensity": null, "raman_active": true, "kinetic_energy": "O 54%, Al 20%, Ga 17%"}, {"frequency_cm-1": 240, "symmetry": "Bu (⊥ b)", "relative_intensity": 30, "raman_active": false, "kinetic_energy": "O 56%, Ga 36%"}, {"frequency_cm-1": 244, "symmetry": "Au (∥ b)", "relative_intensity": 0, "raman_active": false, "kinetic_energy": "Ga 61%, O 26%"}, {"frequency_cm-1": 244, "symmetry": "Bg", "relative_intensity": null, "raman_active": true, "kinetic_energy": "Ga 47%, In 25%, O 21%"}, {"frequency_cm-1": 252, "symmetry": "Ag", "relative_intensity": null, "raman_active": true, "kinetic_energy": "O 42%, In 29%, Ga 29%"}, {"frequency_cm-1": 263, "symmetry": "Au (∥ b)", "relative_intensity": 2, "raman_active": false, "kinetic_energy": "Ga 68%"}, {"frequency_cm-1": 284, "symmetry": "Au (∥ b)", "relative_intensity": 9, "raman_active": false, "kinetic_energy": "O 84%"}, {"frequency_cm-1": 304, "symmetry": "Ag", "relative_intensity": null, "raman_active": true, "kinetic_energy": "O 51%, Ga 36%"}, {"frequency_cm-1": 305, "symmetry": "Bu (⊥ b)", "relative_intensity": 6, "raman_active": false, "kinetic_energy": "O 64%, Al 21%"}, {"frequency_cm-1": 325, "symmetry": "Au (∥ b)", "relative_intensity": 6, "raman_active": false, "kinetic_energy": "O 69%, Ga 19%"}, {"frequency_cm-1": 327, "symmetry": "Ag", "relative_intensity": null, "raman_active": true, "kinetic_energy": "Al 51%, O 38%"}, {"frequency_cm-1": 330, "symmetry": "Bg", "relative_intensity": null, "raman_active": true, "kinetic_energy": "O 66%, Al 17%"}, {"frequency_cm-1": 331, "symmetry": "Bg", "relative_intensity": null, "raman_active": true, "kinetic_energy": "O 71%"}, {"frequency_cm-1": 347, "symmetry": "Bu (⊥ b)", "relative_intensity": 9, "raman_active": false, "kinetic_energy": "O 48%, Al 33%", "motion": "stretches Al–O"}, {"frequency_cm-1": 368, "symmetry": "Au (∥ b)", "relative_intensity": 71, "raman_active": false, "kinetic_energy": "Al 47%, O 39%", "motion": "stretches Al–O"}, {"frequency_cm-1": 378, "symmetry": "Bu (⊥ b)", "relative_intensity": 55, "raman_active": false, "kinetic_energy": "O 76%"}, {"frequency_cm-1": 391, "symmetry": "Ag", "relative_intensity": null, "raman_active": true, "kinetic_energy": "O 98%"}, {"frequency_cm-1": 394, "symmetry": "Au (∥ b)", "relative_intensity": 22, "raman_active": false, "kinetic_energy": "O 67%, Al 16%"}, {"frequency_cm-1": 407, "symmetry": "Bg", "relative_intensity": null, "raman_active": true, "kinetic_energy": "O 74%"}, {"frequency_cm-1": 412, "symmetry": "Bu (⊥ b)", "relative_intensity": 5, "raman_active": false, "kinetic_energy": "O 61%, Al 30%"}, {"frequency_cm-1": 415, "symmetry": "Ag", "relative_intensity": null, "raman_active": true, "kinetic_energy": "O 93%"}, {"frequency_cm-1": 452, "symmetry": "Bu (⊥ b)", "relative_intensity": 12, "raman_active": false, "kinetic_energy": "O 45%, Al 44%"}, {"frequency_cm-1": 455, "symmetry": "Au (∥ b)", "relative_intensity": 28, "raman_active": false, "kinetic_energy": "O 89%"}, {"frequency_cm-1": 455, "symmetry": "Ag", "relative_intensity": null, "raman_active": true, "kinetic_energy": "O 72%, Al 24%"}, {"frequency_cm-1": 461, "symmetry": "Bg", "relative_intensity": null, "raman_active": true, "kinetic_energy": "O 62%, Al 29%"}, {"frequency_cm-1": 473, "symmetry": "Bg", "relative_intensity": null, "raman_active": true, "kinetic_energy": "O 51%, Al 29%, Ga 15%"}, {"frequency_cm-1": 528, "symmetry": "Bu (⊥ b)", "relative_intensity": 98, "raman_active": false, "kinetic_energy": "O 75%, Al 16%", "motion": "stretches Ga–O and Al–O"}, {"frequency_cm-1": 529, "symmetry": "Ag", "relative_intensity": null, "raman_active": true, "kinetic_energy": "O 90%"}, {"frequency_cm-1": 532, "symmetry": "Bg", "relative_intensity": null, "raman_active": true, "kinetic_energy": "O 76%, Al 20%", "motion": "stretches Al–O"}, {"frequency_cm-1": 551, "symmetry": "Au (∥ b)", "relative_intensity": 9, "raman_active": false, "kinetic_energy": "O 98%"}, {"frequency_cm-1": 558, "symmetry": "Bu (⊥ b)", "relative_intensity": 28, "raman_active": false, "kinetic_energy": "O 78%, Al 16%", "motion": "stretches Al–O"}, {"frequency_cm-1": 591, "symmetry": "Bg", "relative_intensity": null, "raman_active": true, "kinetic_energy": "O 83%", "motion": "stretches Ga–O and Al–O"}, {"frequency_cm-1": 601, "symmetry": "Bu (⊥ b)", "relative_intensity": 100, "raman_active": false, "kinetic_energy": "O 85%", "motion": "stretches Ga–O"}, {"frequency_cm-1": 617, "symmetry": "Bg", "relative_intensity": null, "raman_active": true, "kinetic_energy": "O 89%", "motion": "stretches Ga–O"}, {"frequency_cm-1": 621, "symmetry": "Au (∥ b)", "relative_intensity": 10, "raman_active": false, "kinetic_energy": "O 94%", "motion": "stretches Ga–O"}, {"frequency_cm-1": 622, "symmetry": "Ag", "relative_intensity": null, "raman_active": true, "kinetic_energy": "O 95%", "motion": "stretches Ga–O and Al–O"}, {"frequency_cm-1": 633, "symmetry": "Ag", "relative_intensity": null, "raman_active": true, "kinetic_energy": "O 93%", "motion": "stretches Ga–O"}, {"frequency_cm-1": 651, "symmetry": "Ag", "relative_intensity": null, "raman_active": true, "kinetic_energy": "O 90%", "motion": "stretches Ga–O"}, {"frequency_cm-1": 651, "symmetry": "Bu (⊥ b)", "relative_intensity": 0, "raman_active": false, "kinetic_energy": "O 95%", "motion": "stretches Ga–O"}, {"frequency_cm-1": 658, "symmetry": "Au (∥ b)", "relative_intensity": 3, "raman_active": false, "kinetic_energy": "O 94%", "motion": "stretches Ga–O and Al–O"}, {"frequency_cm-1": 673, "symmetry": "Bg", "relative_intensity": null, "raman_active": true, "kinetic_energy": "O 92%", "motion": "stretches Ga–O"}, {"frequency_cm-1": 685, "symmetry": "Au (∥ b)", "relative_intensity": 5, "raman_active": false, "kinetic_energy": "O 98%", "motion": "stretches Ga–O"}, {"frequency_cm-1": 741, "symmetry": "Au (∥ b)", "relative_intensity": 23, "raman_active": false, "kinetic_energy": "O 92%", "motion": "stretches Ga–O"}, {"frequency_cm-1": 743, "symmetry": "Bg", "relative_intensity": null, "raman_active": true, "kinetic_energy": "O 90%", "motion": "stretches Ga–O and Al–O"}, {"frequency_cm-1": 753, "symmetry": "Bu (⊥ b)", "relative_intensity": 19, "raman_active": false, "kinetic_energy": "O 91%", "motion": "stretches Ga–O"}, {"frequency_cm-1": 764, "symmetry": "Ag", "relative_intensity": null, "raman_active": true, "kinetic_energy": "O 94%", "motion": "stretches Ga–O"}]}, "structure": {"cell": {"a": 9.428, "b": 8.991, "c": 5.25, "beta": 98.16}, "sites": [["In", "4e", 0, 0.0942, 0.25], ["Ga", "8f", 0.1839, 0.4078, 0.2956], ["Al", "4e", 0, 0.7224, 0.25], ["O", "8f", 0.1054, 0.2638, 0.0769], ["O", "8f", 0.1162, 0.102, 0.6391], ["O", "8f", 0.1315, 0.4135, 0.6269]], "relaxed_in": "r²SCAN", "starting_structure": "a calculated one from the Alexandria database"}, "ground_state": {"method": "r²SCAN", "program": "dft", "energy_above_hull_meV_per_atom": 38, "magnetic_order": "none"}, "notes_on_the_results": {"notes": ["The second strongest line, at 528 cm⁻¹, is 98% as strong as the strongest, so a small error could make them change places.", "The Born charges, as means over directions and each element's atoms, are 3.22 for In, 2.88 for Ga, 3.17 for Al and −2.02 for O. A line's dipole needn't follow from the mean Born charges, since their principal values run from −2.48 to −1.38 for O."]}, "run_times": {"this_property": ["r²SCAN DFPT Γ-point phonons, permittivity and Born charges with their ground state (20 atoms, 64 k-points, further k-points of its own for the field's response): 2.1 min on 4 vCPUs (AMD EPYC 9R45)."]}}